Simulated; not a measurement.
{"formula": "Y3CuSiS7", "space_group": "P6_3", "property": "surface energy and band edges", "of": {"face": "(1 0 -1 1)", "terminations": ["S (out of YS), with half a plane of S at 0.79 Å, Y (out of YS) at 1.21 Å and SiS at 1.76 Å beneath it as cut", "S (out of YS), with half a plane of S at 0.32 Å, Cu at 0.84 Å, Y (out of YS) at 1.25 Å and Y at 1.72 Å beneath it as cut"]}, "method": {"name": "r²SCAN on a slab", "program": "dft"}, "notes": ["The cut isn't flat, but goes round some atoms.", "The cut breaks 16.7 Y–S (2.76 to 3.14 Å), 1.0 Cu–Cu (2.85 Å) and 1.0 Y–Cu (3.11 Å) bonds per nm², for the two new faces together.", "The Cu–Cu and Y–Cu pairs were taken for bonds by their distances alone. Here those atoms are at most weakly bonded to each other, so those pairs are better read as contacts.", "The slab's two sides differ, so its energy and stress are their means, and any pair of numbers is in the order of the terminations.", "The slab is bare and stoichiometric. A learned potential (PET-OMat) chose its cut.", "The remaining notes are on the crystal's structure and ground state.", "r²SCAN puts Cu's and Ag's filled d levels too high, so such a compound's gap is typically 0.6 to 1.1 eV too narrow, and can close."], "caution": "Some of these results are doubtful; see the notes after them.", "values": {"mean_surface_energy_J_per_m2": null, "ionisation_energy_eV": null, "electron_affinity_eV": null}, "structure": {"cell": {"a": 9.887, "c": 5.704}, "sites": [["Y", "6c", 0.1291, 0.3574, 0], ["Cu", "2a", 0, 0, 0.4558], ["Si", "2b", "1/3", "2/3", 0.5892], ["S", "2b", "1/3", "2/3", 0.2209], ["S", "6c", 0.0941, 0.2565, 0.4713], ["S", "6c", 0.1072, 0.5835, 0.7375]], "relaxed_in": "r²SCAN", "starting_structure": "a calculated one from the Materials Project", "slab": {"atoms": 120, "thickness_A": 23.7, "surface_cell": {"a": 9.89, "b": 11.41, "gamma": 64.3}}}, "ground_state": {"method": "r²SCAN", "program": "dft", "energy_above_hull_meV_per_atom": 0, "magnetic_order": "none"}, "notes_on_the_results": {"notes": ["As cut, the slab has an electric field inside, from a polar cut or from charge that passes between its sides, and it wasn't relaxed. Another termination of this face needn't have one. Such a field tilts a slab's levels, and makes its energy depend on its thickness. So its figures are unreliable, and none is given as a value."], "on_the_method": {"known_error": "None applies, since it gives no value."}}, "run_times": {"this_property": ["The learned potential PET-OMat, first guess at the structure, which DFT may not use (24 atoms): 12 s on 4 vCPUs (Intel Xeon).", "The learned potential PET-OMat, screening and relaxations of candidate slabs, 5 runs (at most 128 atoms): from 64 s (1 face) to 5.1 min (13 faces) on 16 vCPUs (Intel Xeon), summing to 11 min.", "r²SCAN relaxation in a fixed cell, 6 runs (cell with vacuum): from 26 s (48 atoms, 6 k-points, 5 steps) to 1.9 min (120 atoms, 3 k-points, 6 steps) on 16 vCPUs (AMD EPYC), summing to 6.4 min.", "r²SCAN single point, 23 runs: from 20 s (72 atoms, 3 k-points, cell with vacuum) to 8.6 min (120 atoms, 30 k-points, cell with vacuum) on 16 vCPUs (AMD EPYC), summing to 48 min.", "r²SCAN single point, 5 runs (24 atoms): from 23 s to 45 s (both of those: 36 k-points) on 4 vCPUs (AMD EPYC), summing to 2.8 min.", "r²SCAN single point with band energies, 3 runs (bands at 18 k-points, cell with vacuum): from 1.9 min (72 atoms, 12 k-points) to 6.3 min (120 atoms, 8 k-points) on 16 vCPUs (AMD EPYC), summing to 12 min.", "r²SCAN single point with band energies (24 atoms, 36 k-points, bands at 1 k-point): 26 s on 4 vCPUs (AMD EPYC).", "HSE06 single point with band energies (24 atoms, 36 k-points, bands at 2 k-points): 61 s on 16 vCPUs (AMD EPYC).", "HSE06 single point, 3 runs (cell with vacuum): from 22 min (48 atoms, 6 k-points) to 37 min (72 atoms, 3 k-points) on 16 vCPUs (AMD EPYC), summing to 88 min.", "Together these used 45 vCPU-hours.", "These runs were for 9 cuts of its faces together."]}}